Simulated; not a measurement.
{"material": "amorphous Ti₄₉Ge₃₉Si₁₂ oxide", "family": "optical oxide films and glasses", "design": {"base": "Ti", "second": "Ge", "second_percent": 39, "third": "Si", "third_percent": 12, "fourth": null, "fourth_percent": 0}, "nominal_atomic_percent": {"Ge": 13.0, "O": 66.67, "Si": 4.0, "Ti": 16.33}, "method": "One cell of this glass, which learned potentials quenched from the melt and DFT then relaxed. One cell's values scatter about the glass's. Springs kept the hot anions from pairing. So fast a quench leaves more disorder than a real glass has, and the composition may really crystallise or unmix. VASP then calculated the cells in r²SCAN+rVV10 at one k-point, without spin. A cell counts as relaxed if no force is over 0.15 eV/Å. A learned potential proposes how the ions follow a strain or a field, and directions in which it slides are pinned. That can leave one cell's modulus a fifth too high. The moduli are Voigt's averages, an upper bound. Neighbours are counted within 1.32 times the cation's usual distance to its three nearest anions, and their means are over the cations. The mean bond length averages each kind of bond's median. The formation energy is from the elements' crystals and molecules, whose runs had their own cutoff and k-meshes, with no correction. The electrons' responses are plain r²SCAN's. The spectrum is of independent electrons on a finer mesh, with the empty bands raised by HSE06's shift. Tauc's line is fitted where α is 30,000 to 200,000 per cm, and no gap is given where it ends well below the cells' lowest transitions. The index is at 633 nm, from ε∞ in a finite field, with that spectrum's dispersion.", "check_against_measurements": {"summary": "Against measurements on dense films and bulk glasses of oxides and oxynitrides, this method's mean error, and its root-mean-square error in a change, were: density 1% low and 5% (45 cases); Young's modulus 18% low and 21% (29 cases); index 1% high and 3% (34 cases); dielectric constant κ 3% low and 37% (76 cases); Tauc gap 13% low and 23% (31 cases, and 1 with no value). Over amorphous materials of all sorts, they were 1% high and 2% for 50 bond lengths, and 1% high and 13% for 53 coordination numbers. No formation energy or thermal conductivity was compared.", "properties": {"density": {"bar": "met", "least_change_taken_as_resolved": "12%"}, "Young's modulus": {"bar": "missed, with an error in a change of 21% (23% among films), against a bar of 11% and 64% for predicting no change", "least_change_taken_as_resolved": "26%"}, "refractive index": {"bar": "missed, with an error in a change of 4.1% among films, against a bar of 3.5% and 19% for predicting no change", "least_change_taken_as_resolved": "7%"}, "dielectric constant κ": {"bar": "missed, with an error in a change of 37% (45% among films), against a bar of 15% and 90% for predicting no change", "least_change_taken_as_resolved": "57%"}, "Tauc gap": {"bar": "missed, with an error in a change of 23%, against a bar of 9% and 39% for predicting no change", "least_change_taken_as_resolved": "26%"}, "mean bond length": {"bar": "missed, with an error in a change of 2.7% among films, against a bar of 2% and 22% for predicting no change", "least_change_taken_as_resolved": "4%"}, "mean coordination number": {"bar": "missed, with an error in a change of 13% (15% among films), against a bar of 10% and 69% for predicting no change", "least_change_taken_as_resolved": "17%"}}}, "atoms_in_the_cell": {"Ge": 13, "O": 68, "Si": 4, "Ti": 17}, "density_g_per_cm3": 3.688, "youngs_modulus_gpa": 80.68, "mean_coordination": 4.588, "mean_bond_length_angstrom": 1.803, "formation_energy_ev_per_atom": -2.629, "bulk_modulus_gpa": 71.878, "shear_modulus_gpa": 30.725, "failures": [], "structure_from_the_learned_potential": {"cubic_cell_side_angstrom": 10.99, "positions_angstrom": {"Ge": [[3.39, 8.842, 1.83], [10.133, 5.53, 0.342], [5.496, 0.606, 0.665], [9.03, 2.78, 4.003], [10.108, 5.582, 3.635], [3.718, 2.135, 9.667], [6.777, 3.606, 6.019], [2.825, 5.958, 1.149], [7.812, 6.747, 5.973], [1.888, 2.432, 7.153], [9.494, 1.088, 1.638], [5.699, 4.532, 2.275], [10.159, 1.157, 6.425]], "O": [[10.38, 3.892, 3.99], [8.232, 3.636, 9.358], [6.473, 2.002, 0.438], [9.563, 5.78, 1.994], [6.244, 7.16, 5.227], [10.094, 5.309, 8.242], [4.178, 0.674, 10.499], [4.374, 3.711, 10.338], [9.085, 6.178, 4.908], [6.276, 7.326, 0.483], [2.102, 2.377, 10.406], [3.328, 1.893, 7.983], [7.419, 8.962, 9.194], [4.855, 8.409, 8.867], [9.612, 2.661, 7.135], [5.72, 2.281, 8.936], [0.247, 6.784, 10.808], [3.716, 5.127, 7.916], [1.634, 4.744, 1.269], [4.345, 5.645, 1.97], [5.566, 10.871, 7.857], [1.54, 5.764, 6.414], [8.614, 2.402, 2.357], [5.129, 4.117, 5.815], [2.504, 3.338, 5.777], [3.019, 9.834, 8.249], [9.67, 10.467, 6.762], [10.35, 1.581, 9.344], [5.112, 3.184, 3.159], [1.822, 7.297, 8.587], [9.537, 1.327, 4.794], [6.258, 5.29, 9.28], [0.152, 1.558, 1.456], [1.015, 3.522, 8.195], [8.506, 8.536, 6.026], [4.861, 0.504, 2.274], [10.025, 8.465, 3.62], [7.543, 3.529, 4.472], [10.611, 3.918, 10.821], [9.802, 8.792, 0.924], [0.446, 10.391, 4.72], [0.921, 1.111, 6.6], [6.788, 1.944, 6.59], [4.012, 8.973, 0.206], [3.572, 6.347, 5.027], [10.228, 7.922, 8.523], [0.308, 7.873, 6.111], [7.941, 7.083, 7.742], [7.894, 0.706, 8.65], [2.337, 7.451, 1.916], [2.412, 10.121, 2.451], [3.219, 0.801, 4.562], [9.742, 10.022, 9.425], [8.693, 0.702, 0.166], [0.729, 6.257, 3.775], [8.702, 6.09, 10.422], [6.672, 5.79, 3.045], [2.68, 8.647, 4.749], [7.533, 4.987, 6.786], [1.392, 9.245, 10.462], [4.719, 9.059, 6.261], [6.615, 4.457, 0.81], [2.617, 2.379, 2.108], [9.173, 10.687, 2.639], [3.37, 6.456, 10.501], [4.79, 8.37, 2.979], [6.412, 10.151, 0.405], [7.71, 8.469, 2.581]], "Si": [[4.555, 9.622, 7.755], [9.178, 0.532, 9.651], [9.197, 9.103, 2.379], [6.49, 1.206, 8.004]], "Ti": [[8.766, 8.948, 7.988], [2.799, 8.538, 9.572], [0.426, 6.61, 7.722], [10.735, 8.519, 10.388], [1.275, 2.899, 0.87], [10.202, 9.145, 5.3], [3.896, 1.796, 3.136], [6.615, 3.425, 10.31], [10.284, 3.334, 8.761], [8.175, 5.516, 8.816], [4.626, 7.894, 4.9], [6.359, 7.381, 2.274], [6.047, 8.736, 10.365], [2.158, 10.366, 4.248], [1.675, 6.995, 5.057], [4.47, 5.331, 9.486], [3.509, 4.775, 6.151]]}}, "structure_relaxed_by_dft": {"cubic_cell_side_angstrom": 11.002, "positions_angstrom": {"Ge": [[3.389, 8.848, 1.828], [10.175, 5.537, 0.331], [5.511, 0.612, 0.67], [9.046, 2.783, 3.991], [10.145, 5.591, 3.63], [3.739, 2.146, 9.663], [6.801, 3.604, 6.018], [2.751, 5.97, 1.147], [7.837, 6.735, 5.982], [1.881, 2.453, 7.166], [9.522, 1.068, 1.638], [5.636, 4.549, 2.286], [10.169, 1.156, 6.427]], "O": [[10.404, 3.89, 3.965], [8.213, 3.659, 9.355], [6.521, 1.985, 0.413], [9.606, 5.815, 1.985], [6.271, 7.185, 5.232], [10.082, 5.309, 8.253], [4.193, 0.681, 10.507], [4.395, 3.719, 10.367], [9.09, 6.163, 4.888], [6.239, 7.319, 0.486], [2.117, 2.411, 10.394], [3.335, 1.914, 7.975], [7.434, 8.974, 9.231], [4.862, 8.427, 8.874], [9.598, 2.646, 7.155], [5.717, 2.299, 8.941], [0.276, 6.771, 10.739], [3.7, 5.094, 7.956], [1.516, 4.78, 1.246], [4.22, 5.572, 2.012], [5.578, 10.89, 7.881], [1.552, 5.781, 6.455], [8.624, 2.375, 2.349], [5.147, 4.12, 5.83], [2.497, 3.364, 5.783], [3.029, 9.863, 8.26], [9.678, 10.468, 6.757], [10.339, 1.592, 9.382], [5.112, 3.18, 3.195], [1.843, 7.341, 8.589], [9.559, 1.331, 4.791], [6.252, 5.323, 9.299], [0.16, 1.566, 1.427], [1.0, 3.544, 8.207], [8.55, 8.514, 6.035], [4.85, 0.533, 2.271], [10.077, 8.437, 3.632], [7.552, 3.528, 4.46], [10.598, 3.91, 10.798], [9.871, 8.772, 0.916], [0.457, 10.397, 4.736], [0.923, 1.115, 6.623], [6.808, 1.946, 6.607], [4.011, 8.986, 0.198], [3.599, 6.369, 5.088], [10.239, 7.925, 8.506], [0.323, 7.872, 6.133], [7.927, 7.096, 7.761], [7.894, 0.705, 8.685], [2.296, 7.482, 1.911], [2.427, 10.149, 2.454], [3.2, 0.817, 4.562], [9.768, 10.025, 9.41], [8.711, 0.622, 0.186], [0.77, 6.245, 3.804], [8.722, 6.112, 10.44], [6.6, 5.822, 3.048], [2.697, 8.651, 4.74], [7.553, 4.994, 6.79], [1.399, 9.272, 10.482], [4.725, 9.084, 6.269], [6.56, 4.46, 0.818], [2.625, 2.433, 2.08], [9.287, 10.672, 2.654], [3.357, 6.467, 10.527], [4.798, 8.371, 2.972], [6.401, 10.141, 0.439], [7.771, 8.487, 2.558]], "Si": [[4.565, 9.644, 7.766], [9.186, 0.516, 9.671], [9.273, 9.087, 2.374], [6.502, 1.214, 8.022]], "Ti": [[8.773, 8.95, 7.999], [2.809, 8.567, 9.583], [0.438, 6.592, 7.758], [10.774, 8.527, 10.365], [1.272, 2.91, 0.847], [10.232, 9.144, 5.311], [3.877, 1.813, 3.137], [6.609, 3.434, 10.329], [10.282, 3.341, 8.781], [8.169, 5.536, 8.843], [4.648, 7.903, 4.912], [6.391, 7.426, 2.27], [6.048, 8.741, 10.384], [2.165, 10.374, 4.249], [1.687, 7.012, 5.089], [4.466, 5.341, 9.523], [3.53, 4.78, 6.18]]}}, "run_times": ["melt and quench on the learned potential PET-MAD-S 1.6 (with VASP's single points, to correct its pressure), 6 runs (99 to 102 atoms): 8,322 to 13,770 s each on 4 vCPUs (AMD EPYC).", "r²SCAN+rVV10 relaxation in VASP, 6 runs (99 to 102 atoms): 667 to 2,366 s each on 16 vCPUs (AMD EPYC, Intel Xeon).", "r²SCAN response to a field in VASP, 4 runs (99 to 102 atoms): 1,846 to 2,530 s each on 16 vCPUs (AMD EPYC, Intel Xeon).", "r²SCAN response to a field in VASP (again, by damped steps, as the Born charges had missed their sum rule), 3 runs (99 to 102 atoms): 2,871 to 5,921 s each on 16 vCPUs (AMD EPYC).", "r²SCAN+rVV10 force constants in VASP, 4 runs (99 to 102 atoms): 1,340 to 2,134 s each on 16 vCPUs (AMD EPYC, Intel Xeon).", "r²SCAN+rVV10 elastic constants in VASP, 5 runs (99 to 102 atoms): 2,053 to 5,278 s each on 16 vCPUs (AMD EPYC, Intel Xeon).", "HSE06 levels in VASP, 4 runs (99 to 102 atoms): 253 to 576 s each on 16 vCPUs (AMD EPYC, Intel Xeon).", "r²SCAN optical spectrum in VASP, 4 runs (99 to 102 atoms): 626 to 2,285 s each on 16 vCPUs (AMD EPYC, Intel Xeon).", "r²SCAN+rVV10 elastic constants in VASP, with no result: 3,981 s on 16 vCPUs (AMD EPYC)."]}